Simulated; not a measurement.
{"formula": "Rb2Cr2UO10", "space_group": "P-1", "property": "elastic stiffness", "method": {"name": "r²SCAN, from the stresses under strains of about 1% with the atoms relaxed, at 0 K", "program": "dft", "known_error": "In our tests of r²SCAN on semiconductors and insulators without moments, the bulk modulus was typically 6% from the measured one (167 crystals), and the shear modulus 4%, mostly too high (57)."}, "notes": ["The constants are the independent ones, in Voigt's notation, with x along a and y in the plane of a and b.", "The first three moduli are a polycrystal's, as Hill's means of Reuss's and Voigt's bounds, and they give the sound speeds and the Debye temperature. The hydrostatic bulk modulus is a single crystal's, in the limit of zero pressure. The minimum conductivity is Cahill's estimate of what vibrations alone would carry in the same solid fully disordered, at high temperature, and isn't the crystal's.", "An elastically stable crystal can still have unstable vibrations.", "The values leave out spin–orbit coupling.", "The remaining notes are on the crystal's structure and ground state.", "Where empty 5f levels set the gap, that in r²SCAN can be far narrower than a hybrid functional's, and we haven't tested it against measurement.", "With spin–orbit coupling a gap in r²SCAN is usually too narrow, so it needn't be nearer the real one than the gap without."], "caution": "Some of these results are doubtful; see the notes after them.", "structure": {"cell": {"a": 7.835, "b": 10.507, "c": 13.804, "alpha": 100.48, "beta": 102.78, "gamma": 94.77}, "sites": [["Rb", "2i", 0.0406, 0.3012, 0.4365], ["Rb", "2i", 0.0694, 0.4704, 0.8264], ["Rb", "2i", 0.3282, 0.0432, 0.6391], ["Rb", "2i", 0.3914, 0.2653, 1.0212], ["Cr", "2i", 0.1386, 0.9082, 0.3437], ["Cr", "2i", 0.0853, 0.8205, 0.8345], ["Cr", "2i", 0.4159, 0.6629, 0.6703], ["Cr", "2i", 0.3773, 0.6065, 0.148], ["U", "2i", 0.1728, 0.8937, 0.0756], ["U", "2i", 0.3938, 0.6469, 0.4358], ["O", "2i", -0.0075, 0.7748, 0.0731], ["O", "2i", 0.0656, 0.2934, 0.2316], ["O", "2i", 0.0057, 0.9329, 0.9131], ["O", "2i", 0.035, 0.197, 0.6966], ["O", "2i", 0.0965, 0.0318, 0.4178], ["O", "2i", 0.1732, 0.5698, 0.4227], ["O", "2i", 0.2043, 0.9542, 0.246], ["O", "2i", 0.2447, 0.5888, 0.6911], ["O", "2i", 0.2176, 0.5148, 0.0647], ["O", "2i", 0.1817, 0.8868, 0.7619], ["O", "2i", 0.2231, 0.7636, 0.9221], ["O", "2i", 0.3045, 0.8427, 0.409], ["O", "2i", 0.3573, 0.7672, 0.5943], ["O", "2i", 0.3516, 0.0093, 0.0741], ["O", "2i", 0.3455, 0.6049, 0.2645], ["O", "2i", 0.3831, 0.7602, 0.1301], ["O", "2i", 0.3857, 0.2761, 0.55], ["O", "2i", 0.4411, 0.4462, 0.8655], ["O", "2i", 0.4451, 0.2698, 0.2274], ["O", "2i", 0.5054, 0.559, 0.5904]], "relaxed_in": "r²SCAN", "starting_structure": "a calculated one from the Materials Project"}, "values": {"bulk_modulus_GPa": 18.9, "shear_modulus_GPa": 9.5, "young_modulus_GPa": 24.3, "poisson_ratio": 0.29, "elastically_stable": true, "elastic_constants_GPa": {"C11": 27.6, "C12": 13.6, "C13": 13.1, "C22": 44.7, "C23": 14.3, "C33": 43.3, "C44": 13.5, "C55": 7.6, "C66": 11.8, "C14": -0.2, "C15": -0.4, "C16": -5.0, "C24": -5.9, "C25": -1.4, "C26": -6.6, "C34": -8.4, "C35": -7.3, "C36": -1.8, "C45": -2.9, "C46": 1.4, "C56": -1.1}, "density_g_per_cm3": 4.14, "hydrostatic_bulk_modulus_GPa": 15.9, "bulk_modulus_bounds_GPa": [15.9, 22.0], "shear_modulus_bounds_GPa": [7.4, 11.6], "universal_anisotropy_index": 3.2, "bulk_over_shear_modulus": 2.0, "young_moduli_along_x_y_z_GPa": [18.5, 33.2, 20.6], "linear_compressibilities_along_x_y_z_per_TPa": [20.9, 16.6, 25.5], "longitudinal_sound_speed_km_per_s": 2.76, "transverse_sound_speed_km_per_s": 1.51, "mean_sound_speed_km_per_s": 1.69, "debye_temperature_K": 192, "minimum_lattice_thermal_conductivity_W_per_m_K": 0.47}, "ground_state": {"method": "r²SCAN", "program": "dft", "energy_above_hull_meV_per_atom": 0, "magnetic_order": "none"}, "notes_on_the_results": {"notes": ["The crystal is so anisotropic that its polycrystal's moduli are only a rough guide.", "The remaining notes are on the crystal's structure and ground state.", "The crystal's relaxation moved far from the starting structure.", "The ground state's band edges weren't searched for again with spin–orbit coupling, so its gap with that may be too wide."]}, "run_times": {"this_property": ["r²SCAN relaxation in a fixed cell for the elastic constants, 13 runs (60 atoms, 20 k-points): from 63 s (6 steps) to 3.1 min (7 steps) on 16 vCPUs, summing to 24 min."]}}